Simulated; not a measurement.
{"material": "amorphous SiO₂/largely crystalline HfO₂ with an oxide layer of 75% Zr and 25% Hg", "family": "dipole layers between amorphous silica and largely crystalline hafnia", "design": {"dopant": "Zr", "codopant": "Hg", "share": 25}, "added_cations_1e14_per_cm2": {"Hg": 1.81, "Zr": 5.44}, "method": "Learned potentials made this structure. NEP89 quenched the two films, and PET-MAD relaxed them, and then, with every mass set to 25 u, melted the middle of the stack at 5000 K, held it at 3200 K for 4.5 ps, cooled it to 1400 K in 9 ps and then to 100 K, and relaxed it. r²SCAN at 500 eV (PAW, Γ point, dipole correction) then relaxed it for up to 12 steps, towards 0.12 eV/Å. Atoms tagged 0 stayed where the potentials put them, and those tagged 2 moved as one body. The undoped stacks' and crystalline oxides' values were calculated beforehand in the DFT code, with the same PAW files. A threshold shift is the vacuum step of a blank, which is the same stack with a layer of HfO₂, less this stack's.", "check_against_measurements": "This method missed its check: for six elements, differences between mean shifts were 0.32 V off, where 0.25 was allowed and predicting no change gives 0.44. That supports a large change's direction, and not its size. The other quantities are unchecked. No measured shift was compared for Hg. No measured shift was compared for Zr.", "limits": "There is no silicon channel, gate metal or fixed charge, and the layer was put at the interface by hand. The potentials have no explicit long-range electrostatics. PET-MAD's energies favour large dipoles more than r²SCAN's do, so it probably exaggerates differences between layers. The slab's free faces can set its gap. The melt's height is fixed by an assumed volume for each oxide, which the added thickness mostly repeats.", "note": "This is one small glass. Its step scatters from glass to glass by 0.6 to 1.2 V, depending on the layer, so only the mean of many is a prediction. A state's shares are as the DFT code divides it among the atoms, and another division would give other shares.", "zero_of_the_shifts": "The blank only adds HfO₂ to HfO₂, which should shift nothing, yet its vacuum step lies 0.26 ± 0.05 V from that of the stack with no layer, for an unknown cause. So the zero of these shifts is unsure by about that much, and those from the blank were mostly more negative than the measured ones.", "threshold_shift_of_all_cells_V": {"mean": -0.465, "standard_error": 0.078, "cells": 104, "mean_from_the_stack_with_no_layer": -0.166}, "r2SCAN": {"vacuum_step_hafnia_less_silica_eV": -1.685, "slab_gap_eV": 3.272, "highest_filled_state_shares": {"Si": 0.03, "O": 0.89, "Hf": 0.0, "Hg": 0.08, "Zr": 0.0}, "lowest_empty_state_shares": {"Si": 0.01, "O": 0.51, "Hf": 0.15, "Hg": 0.3, "Zr": 0.03}, "threshold_shift_V": 0.289, "largest_force_left_eV_per_angstrom": 0.095, "dopants": {"Hg": {"effective_coordination_number": 2.15, "oxygen_bond_angstrom": 2.037, "share_of_its_oxygens_on_Si": 0.5, "share_of_its_oxygens_on_Hf": 0.5}, "Zr": {"effective_coordination_number": 4.97, "oxygen_bond_angstrom": 2.059, "share_of_its_oxygens_on_Si": 0.31, "share_of_its_oxygens_on_Hf": 0.77}}, "Si_O_Si_bridges": 40, "oxygens_on_one_Si": 16, "O_O_bonds": 0}, "structure_from_the_learned_potentials": {"cell_angstrom": [10.5, 10.5, 29.0], "elements": "Si O O Si O O O O O O O O O O Si O O O O Si O Si O Si O O O Si O O Si O Si Si O O O O O Si O O Si Si Si Si Si O O O O O O Si Si O O O Si Si Si Si O O O O O O Si Si O O O O Hf O O Hf Hf O O Hf O O O O O Hf Hf O O Hf Hf O O Hf O O O O O Hf O O O Hf Hf Hf O O Hf O O O Hf O O O O O O O O Hf O Hf Hf Hf Hf O O O O O O O O Hf Hf Hf Hf O O O O Hg O O O Zr Hg O O Zr O O O O Zr O O Zr O Zr Zr O", "tags": "1001111100110100100000001010110110011001000101000001100100111100111110012212212222211111122211212111212122211212122211221122112121112212122211111111111111111111111111", "positions_angstrom": [[6.098, 5.903, 9.66], [6.033, 1.217, 6.27], [3.886, 8.082, 8.586], [6.737, 8.728, 12.951], [2.728, 2.973, 14.822], [0.529, 1.602, 11.866], [10.424, 0.591, 9.492], [8.527, 3.905, 12.183], [4.447, 2.524, 7.996], [1.002, 2.716, 5.233], [4.103, 5.627, 13.16], [8.23, 1.57, 13.606], [8.086, 0.843, 7.956], [1.516, 7.816, 9.743], [3.244, 1.565, 8.526], [6.092, 9.52, 7.802], [5.871, 2.157, 13.701], [9.304, 9.105, 8.004], [6.905, 5.936, 5.998], [1.547, 9.244, 5.837], [5.449, 5.414, 8.249], [9.769, 4.477, 8.465], [0.288, 3.91, 7.365], [2.596, 6.413, 5.96], [7.504, 8.051, 11.712], [10.462, 9.365, 5.558], [8.153, 9.793, 10.074], [6.982, 0.121, 6.972], [2.889, 0.261, 14.518], [5.056, 6.378, 10.805], [2.14, 1.703, 5.848], [0.216, 5.266, 9.518], [4.427, 6.893, 12.21], [4.805, 9.402, 8.773], [7.857, 9.764, 5.904], [8.897, 3.392, 9.434], [5.507, 10.162, 15.301], [8.753, 5.523, 7.775], [1.642, 5.239, 5.362], [6.889, 1.417, 12.652], [5.622, 3.816, 6.097], [9.032, 7.354, 5.941], [8.516, 5.862, 6.211], [7.081, 8.598, 10.239], [4.952, 2.414, 6.446], [1.374, 3.88, 15.062], [9.152, 8.893, 6.369], [4.192, 6.049, 5.94], [2.104, 0.169, 5.296], [2.278, 7.878, 5.255], [9.487, 4.816, 5.35], [7.108, 2.059, 11.162], [1.789, 9.968, 11.105], [5.515, 5.344, 6.613], [2.284, 7.912, 8.337], [5.567, 9.269, 10.209], [2.138, 6.531, 7.515], [2.01, 1.713, 7.484], [9.068, 10.426, 8.91], [1.15, 0.863, 10.578], [1.788, 8.363, 11.25], [7.89, 3.484, 10.753], [3.814, 0.082, 8.364], [1.738, 9.137, 7.44], [0.693, 7.794, 12.283], [6.836, 4.625, 10.295], [7.043, 7.226, 9.353], [2.437, 1.691, 9.94], [3.888, 9.82, 15.346], [0.465, 4.179, 5.775], [3.65, 2.209, 5.498], [1.135, 3.248, 16.598], [7.3, 10.159, 23.701], [2.052, 3.148, 23.718], [1.818, 8.486, 19.583], [2.052, 10.153, 23.706], [4.495, 6.645, 23.767], [9.932, 10.185, 17.285], [5.924, 3.148, 22.227], [9.739, 3.152, 23.764], [7.299, 3.156, 23.694], [0.679, 10.154, 22.234], [9.741, 6.655, 23.758], [4.261, 5.8, 16.341], [7.655, 8.364, 14.274], [3.276, 9.982, 19.648], [6.536, 4.915, 14.464], [6.715, 1.778, 15.57], [1.878, 4.975, 19.477], [2.052, 6.655, 23.717], [4.495, 3.143, 23.762], [0.681, 3.155, 22.243], [7.48, 5.0, 19.632], [1.083, 6.669, 20.165], [10.064, 4.903, 21.949], [4.99, 6.554, 18.278], [2.088, 8.401, 21.754], [0.814, 10.166, 20.19], [1.202, 5.75, 17.686], [6.105, 10.394, 20.058], [7.336, 8.403, 21.749], [2.136, 1.346, 16.087], [10.062, 8.404, 21.943], [6.128, 3.141, 20.032], [2.091, 4.906, 21.761], [8.594, 8.404, 23.331], [3.344, 1.396, 23.34], [7.478, 1.406, 19.623], [8.467, 3.202, 19.144], [7.338, 4.911, 21.745], [1.982, 1.248, 19.645], [4.495, 10.146, 23.765], [1.105, 0.858, 17.876], [9.741, 10.154, 23.757], [8.591, 1.403, 23.328], [7.335, 1.404, 21.743], [6.218, 1.386, 17.912], [5.99, 6.486, 20.016], [10.063, 1.406, 21.944], [4.808, 1.396, 21.943], [3.156, 7.48, 18.287], [9.864, 9.829, 13.431], [4.813, 4.9, 21.952], [3.344, 8.395, 23.34], [3.645, 1.878, 18.672], [9.902, 6.738, 17.318], [8.591, 4.903, 23.332], [10.178, 1.231, 13.603], [5.925, 10.149, 22.232], [8.754, 8.401, 16.951], [5.132, 2.973, 16.208], [3.775, 4.818, 18.938], [2.088, 1.408, 21.755], [4.811, 8.397, 21.949], [1.149, 3.157, 19.951], [7.301, 6.654, 23.71], [0.304, 0.711, 15.544], [0.682, 6.654, 22.24], [5.93, 6.65, 22.237], [3.347, 4.896, 23.345], [2.414, 6.864, 16.236], [6.289, 4.959, 17.974], [5.721, 8.489, 17.67], [3.526, 8.266, 15.363], [0.626, 7.71, 15.582], [10.005, 5.732, 11.311], [6.571, 10.317, 12.639], [0.494, 8.571, 18.069], [8.95, 6.025, 18.897], [5.061, 3.26, 18.223], [9.808, 3.268, 17.586], [3.178, 7.814, 11.808], [8.004, 0.194, 16.172], [4.662, 4.546, 14.736], [5.35, 7.934, 13.091], [8.928, 0.418, 18.766], [3.518, 10.454, 16.855], [8.111, 3.065, 15.816], [10.03, 7.937, 13.892], [0.063, 3.402, 14.222], [9.302, 6.162, 13.238], [7.051, 8.976, 16.103], [1.883, 5.392, 14.975], [8.502, 4.504, 14.26], [4.854, 10.293, 18.507], [9.205, 5.629, 15.872]]}, "structure_after_r2SCAN": {"cell_angstrom": [10.5, 10.5, 29.0], "elements": "Si O O Si O O O O O O O O O O Si O O O O Si O Si O Si O O O Si O O Si O Si Si O O O O O Si O O Si Si Si Si Si O O O O O O Si Si O O O Si Si Si Si O O O O O O Si Si O O O O Hf O O Hf Hf O O Hf O O O O O Hf Hf O O Hf Hf O O Hf O O O O O Hf O O O Hf Hf Hf O O Hf O O O Hf O O O O O O O O Hf O Hf Hf Hf Hf O O O O O O O O Hf Hf Hf Hf O O O O Hg O O O Zr Hg O O Zr O O O O Zr O O Zr O Zr Zr O", "tags": "1001111100110100100000001010110110011001000101000001100100111100111110012212212222211111122211212111212122211212122211221122112121112212122211111111111111111111111111", "positions_angstrom": [[6.119, 5.97, 9.627], [6.033, 1.217, 6.27], [3.886, 8.082, 8.586], [6.693, 8.879, 12.89], [2.76, 3.405, 14.641], [0.473, 1.777, 11.772], [10.426, 0.665, 9.433], [8.565, 3.953, 12.178], [4.447, 2.524, 7.996], [1.002, 2.716, 5.233], [3.968, 5.814, 13.024], [8.097, 1.634, 13.585], [8.086, 0.843, 7.956], [1.495, 7.879, 9.742], [3.244, 1.565, 8.526], [6.092, 9.52, 7.802], [5.8, 2.384, 13.587], [9.304, 9.105, 8.004], [6.905, 5.936, 5.998], [1.547, 9.244, 5.837], [5.449, 5.414, 8.249], [9.769, 4.477, 8.465], [0.288, 3.91, 7.365], [2.596, 6.413, 5.96], [7.489, 8.164, 11.696], [10.462, 9.365, 5.558], [8.185, 9.841, 10.07], [6.982, 0.121, 6.972], [2.992, 0.681, 14.365], [5.069, 6.473, 10.747], [2.14, 1.703, 5.848], [0.248, 5.29, 9.468], [4.415, 7.054, 12.106], [4.805, 9.402, 8.773], [7.857, 9.764, 5.904], [8.91, 3.419, 9.441], [5.576, 10.556, 15.236], [8.753, 5.523, 7.775], [1.642, 5.239, 5.362], [6.778, 1.548, 12.588], [5.622, 3.816, 6.097], [9.032, 7.354, 5.941], [8.516, 5.862, 6.211], [7.098, 8.657, 10.203], [4.952, 2.414, 6.446], [1.374, 4.275, 14.871], [9.152, 8.893, 6.369], [4.192, 6.049, 5.94], [2.104, 0.169, 5.296], [2.278, 7.878, 5.255], [9.487, 4.816, 5.35], [7.086, 2.161, 11.108], [1.729, 10.094, 11.076], [5.515, 5.344, 6.613], [2.284, 7.912, 8.337], [5.579, 9.307, 10.199], [2.138, 6.531, 7.515], [2.01, 1.713, 7.484], [9.088, 10.45, 8.885], [1.122, 0.983, 10.53], [1.788, 8.5, 11.218], [7.908, 3.563, 10.749], [3.814, 0.082, 8.364], [1.738, 9.137, 7.44], [0.758, 7.942, 12.311], [6.896, 4.744, 10.309], [7.072, 7.285, 9.319], [2.443, 1.769, 9.926], [3.952, 10.224, 15.219], [0.465, 4.179, 5.775], [3.65, 2.209, 5.498], [1.187, 3.654, 16.422], [7.387, 10.629, 23.514], [2.139, 3.618, 23.532], [1.896, 8.938, 19.4], [2.139, 10.623, 23.519], [4.583, 7.115, 23.58], [9.995, 10.613, 17.132], [6.012, 3.618, 22.04], [9.827, 3.622, 23.578], [7.387, 3.626, 23.508], [0.766, 10.624, 22.048], [9.828, 7.125, 23.571], [4.268, 6.133, 16.16], [7.631, 8.619, 14.215], [3.357, 10.437, 19.486], [6.54, 5.155, 14.22], [6.788, 2.121, 15.426], [1.946, 5.434, 19.305], [2.139, 7.125, 23.53], [4.583, 3.613, 23.575], [0.769, 3.624, 22.057], [7.523, 5.44, 19.443], [1.153, 7.13, 19.986], [10.152, 5.373, 21.762], [5.03, 6.968, 18.095], [2.175, 8.871, 21.568], [0.898, 10.626, 20.008], [1.256, 6.169, 17.515], [6.182, 10.847, 19.881], [7.424, 8.872, 21.563], [2.198, 1.76, 15.894], [10.15, 8.874, 21.756], [6.196, 3.603, 19.848], [2.178, 5.376, 21.575], [8.682, 8.873, 23.145], [3.431, 1.866, 23.153], [7.554, 1.854, 19.438], [8.528, 3.652, 18.965], [7.425, 5.381, 21.559], [2.053, 1.703, 19.458], [4.582, 10.616, 23.578], [1.183, 1.297, 17.696], [9.828, 10.623, 23.571], [8.678, 1.873, 23.142], [7.422, 1.874, 21.556], [6.311, 1.826, 17.743], [6.041, 6.925, 19.824], [10.151, 1.876, 21.758], [4.895, 1.866, 21.756], [3.201, 7.89, 18.111], [9.89, 10.063, 13.391], [4.901, 5.369, 21.765], [3.431, 8.865, 23.154], [3.728, 2.303, 18.498], [9.968, 7.179, 17.155], [8.679, 5.373, 23.145], [10.082, 1.497, 13.496], [6.013, 10.619, 22.045], [8.809, 8.829, 16.883], [5.165, 3.317, 16.051], [3.836, 5.241, 18.776], [2.175, 1.878, 21.568], [4.899, 8.867, 21.762], [1.224, 3.618, 19.774], [7.388, 7.124, 23.524], [0.366, 1.101, 15.374], [0.769, 7.124, 22.053], [6.018, 7.119, 22.05], [3.434, 5.366, 23.158], [2.462, 7.246, 16.047], [6.35, 5.397, 17.772], [5.762, 8.894, 17.54], [3.588, 8.67, 15.217], [0.682, 8.147, 15.485], [9.999, 5.93, 11.164], [6.438, 10.45, 12.552], [0.556, 9.008, 17.921], [9.02, 6.417, 18.709], [5.121, 3.695, 18.039], [9.916, 3.664, 17.467], [3.244, 8.052, 11.679], [8.086, 0.574, 16.081], [4.669, 4.82, 14.582], [5.35, 8.019, 13.051], [9.032, 0.898, 18.62], [3.548, 10.853, 16.716], [8.181, 3.436, 15.65], [10.0, 8.153, 13.834], [0.071, 3.736, 14.067], [9.246, 6.443, 12.984], [7.115, 9.358, 16.016], [1.782, 5.814, 14.8], [8.524, 4.867, 14.121], [4.918, 10.74, 18.34], [9.213, 6.234, 15.591]]}, "run_times": ["melt and quench of 2 cells with the learned potential PET-MAD, 64 runs (166 atoms): 2,075 to 6,027 s each on 4 vCPUs (AMD EPYC, Intel Xeon).", "r²SCAN relaxation, 120 runs (166 atoms): 161 to 1,134 s each on 16 vCPUs (AMD EPYC, Intel Xeon).", "HSE06 single point, 3 runs (166 atoms): 475 to 554 s each on 16 vCPUs (AMD EPYC)."]}